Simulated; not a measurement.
{"film": "amorphous Si₄O₅N₂", "gas": "H₂", "bond": "Si–O", "reaction": "Si–O + H₂ → Si–H + H–O", "method": "Plane-wave PAW DFT in VASP 6.6.1, at Γ, in fixed periodic cells with one molecule and no spin. The learned potential PET-MAD, with D3(BJ), proposed paths from each bond's roomiest sides, chose the bonds that DFT repeats, and chose the optimiser's steps. r²SCAN+rVV10 converged every minimum and saddle on its own forces at 400 eV, and relaxed down both sides of each saddle. Vibrations, and the energies that an outcome or a doubt quotes, are also at those settings. The other energies are single points at those structures, at 600 eV and with harder PAW datasets for most non-metals, in r²SCAN+rVV10, r²SCAN, rev-vdW-DF2 and PBE0-D3(BJ), of which the last three may prefer other structures. The top and the products were also tried as a triplet and with opposed spins, in r²SCAN+rVV10.", "cells": "The film is modelled by 6 periodic cells, with no surface, which were chosen from 32 for a low energy, a wide gap and few dangling bonds. First learned NEP potentials quenched them from the melt at a median of about 4 K/ps and a chosen density, with springs against gas molecules, and the learned PET-MAD-S 1.6 annealed those. r²SCAN, in an earlier build of our DFT code, then aged each by keeping whichever of over 100 local disturbances lowered it, and r²SCAN+rVV10 relaxed it to zero stress. This record uses 3 of them, with their atoms relaxed again in VASP.", "atoms_in_a_cell": {"N": 20, "O": 50, "Si": 40}, "check_against_measurements": "These reactions missed our check against the literature, which is thin, and covers only H₂O and H₂ at Si–O, Ge–O, Si–Si and Si–N. With zero-point energies, r²SCAN+rVV10's lowest energies of reaction were 0.5 to 1.6 eV under four measured enthalpies, in silica, a sodium silicate and amorphous silicon, with one sign right. That mean error of 1.1 eV, or 530% of their size, misses both our first mark of 35% and the looser 0.3 eV that replaced it. Looking afterwards, we found each measured value between our lowest and typical ones, so these quickly made cells' most strained bonds are probably weaker than those that such measurements see. Only two of three measured orders were right, as H₂ came out harder to free from silicon than from its nitride. Two barriers met their mark of 25% on average, which says little: H₂'s release from silicon was 36% too high, and SiO₂'s typical barrier for H₂O matched a value that a model only extrapolates from the growth of cracks.", "known_errors": "In 14 such reactions of small molecules, all four functionals put the top too low against CCSD(T), by 0.16 to 0.23 eV on average (12 to 18%). So their agreement doesn't bound the error, and a rate may be 10³ to 10⁴ times too high at 25 °C, though tunnelling would raise the true one. Their energies of reaction were 0.03 to 0.05 eV off (4 to 8%). At 26 bonds in films, none of them a sulphide or selenide, our second DFT code agreed in r²SCAN+rVV10 to about 0.01 eV (1 to 2%). So did a 2×2×2 mesh, but for In₂O₃ and silicon's Si–Si, where it was 0.05 to 0.08 eV higher (3 to 13%). The search can miss the molecule's lowest pose near a bond, which leaves a barrier too low. The rest is by the learned potential. In a cell twice as wide, tops moved by 0.05 eV on average (3%) and products by 0.08 eV (13%), mostly down. The choice of random bonds leaves a typical value unsure by about 0.2 eV (11% of a top, and 27% of an energy of reaction), and a lowest value depends on these cells' few most strained bonds. In eight cases of silicon's compounds with no metal, a search with twice the effort moved no lowest or median top or energy of reaction by over 0.07 eV (7% of their mean size).", "definitions": "The molecule H–Y splits across one of the film's bonds M–X, to give M–Y and X–H. Here M is Si, X is O, and Y is the molecule's other H. Energies over the free gas include the strain of making room in a cell of fixed volume, which a surface would spare, and which can outweigh the bonds' own energies in a dense film or for a large molecule. The molecule reacts alone, inside the film. A second molecule, a surface, a charge or a radical can lower the barrier greatly. Other reactions, as where H goes to an atom that isn't bonded to M, weren't searched, and may be easier or end lower. These products too may lie lower once they have moved further apart. The top is the path's highest saddle, and the barrier counts from the lowest minimum found before it, which is usually the intact molecule near the bond or bound to M. Its way through the film to that minimum isn't included, and may be the slower step. The potential also proposed other forms of the molecule and of the products near the path's two ends, and the ways between those and the path weren't followed. The energy of reaction is that of the products' lowest form found. Where the film relaxed lower once the gas was taken away, energies count from that. Rates are for one bond, by harmonic transition-state theory, with no tunnelling or back reaction. Only the molecule, M, X and X's own H vibrate, none more softly than 60 cm⁻¹. A prefactor goes with the barrier as given, and so holds the zero-point term. The rate at 1 bar is the rate once there times the chance that a molecule is there, in equilibrium with an ideal gas, and free energies have each gas at 1 bar. The film needn't last at these temperatures.", "search": "The cells have 301 such bonds. The potential searched 24 at random, and 24 more whose tops or products were their cell's lowest in a quicker look at the rest. At the random ones it found a saddle at 23 and products that didn't last at 1. Those counts aren't DFT's. At each bond with a barrier the potential then tried eight more poses of the intact molecule, and any in which the film had moved far or settled was passed over. DFT relaxed the lowest if it looked likely to add at least 0.08 eV and a tenth to the barrier, beyond any lasting change of the film at the path's start. ", "summary_eV": {"the lowest top over the free gas": {"r²SCAN+rVV10": 1.34, "r²SCAN": 1.45, "rev-vdW-DF2": 1.45, "PBE0-D3(BJ)": 1.28}, "the barrier at the bond with the lowest top": {"r²SCAN+rVV10": 1.03, "r²SCAN": 1.02, "rev-vdW-DF2": 1.06, "PBE0-D3(BJ)": 1.01}, "the lowest energy of reaction": {"r²SCAN+rVV10": -0.19, "r²SCAN": -0.08, "rev-vdW-DF2": -0.06, "PBE0-D3(BJ)": -0.34}, "a typical top over the free gas": {"r²SCAN+rVV10": 2.65, "r²SCAN": 2.76, "rev-vdW-DF2": 2.57, "PBE0-D3(BJ)": 2.57, "note": "It's over 3 bonds. M and X stay bonded at 1 of them."}, "a typical barrier": {"r²SCAN+rVV10": 2.68, "r²SCAN": 2.68, "rev-vdW-DF2": 2.58, "PBE0-D3(BJ)": 2.62, "note": "It's over 3 bonds. M and X stay bonded at 1 of them."}, "a typical energy of reaction": {"r²SCAN+rVV10": 2.04, "r²SCAN": 2.15, "rev-vdW-DF2": 1.93, "PBE0-D3(BJ)": 1.95, "note": "It's over 3 bonds. M and X stay bonded at 1 of them."}}, "methods_agree_on": {"the sign of the lowest energy of reaction": true, "the sign of a typical energy of reaction": true, "the order of the bonds' tops": true, "the order of their energies of reaction": true}, "bonds": [{"cell": 1, "atoms_M_and_X": [77, 38], "chosen_for": "being typical", "outcome": "The path has 2 saddles.", "over_the_free_gas_and_the_bare_film_eV": {"before the top": {"r²SCAN+rVV10": 0.12, "r²SCAN": 0.24, "rev-vdW-DF2": 0.18, "PBE0-D3(BJ)": 0.1}, "top": {"r²SCAN+rVV10": 2.65, "r²SCAN": 2.77, "rev-vdW-DF2": 2.54, "PBE0-D3(BJ)": 2.59}, "products": {"r²SCAN+rVV10": 2.01, "r²SCAN": 2.11, "rev-vdW-DF2": 1.94, "PBE0-D3(BJ)": 1.88}}, "barrier_eV": {"r²SCAN+rVV10": 2.53, "r²SCAN": 2.54, "rev-vdW-DF2": 2.36, "PBE0-D3(BJ)": 2.49}, "r²SCAN+rVV10": {"zero-point_energies_to_add_eV": {"before the top": 0.12, "top": 0.15, "products": 0.29}, "top's_imaginary_wavenumber_with_the_rest_of_the_film_held_per_cm": 488, "each_step's_start,_saddle_and_end_over_the_path's_start,_at_the_search's_settings,_eV": [[0.0, 2.53, 2.36], [2.36, 2.43, 1.91]], "bare_film": {"M's_neighbours_Å": "O 1.62, O 1.65, N 1.73, N 1.77", "X's_neighbours_Å": "Si 1.65, Si 1.65", "angles_at_X_from_M_degrees": [139], "distances_Å": {"M–X": 1.65}, "Bader_charges": {"M": 3.18, "X": -1.64}, "gap_at_Γ_eV": {"r²SCAN+rVV10": 4.91, "PBE0-D3(BJ)": 6.73}}, "before the top": {"distances_Å": {"M–X": 1.65, "M–Y": 3.1, "Y–H": 0.74, "X–H": 2.43}, "Bader_charges": {"M": 3.18, "X": -1.64, "Y": -0.02, "H": 0.02}, "Y's_neighbours_Å": "H 0.74", "gap_at_Γ_eV": {"r²SCAN+rVV10": 4.98, "PBE0-D3(BJ)": 6.79}}, "top": {"distances_Å": {"M–X": 1.89, "M–Y": 1.66, "Y–H": 1.26, "X–H": 1.07}, "Bader_charges": {"M": 3.09, "X": -1.53, "Y": -0.63, "H": 0.58}, "gap_at_Γ_eV": {"r²SCAN+rVV10": 4.73, "PBE0-D3(BJ)": 6.48}}, "products": {"distances_Å": {"M–X": 2.94, "M–Y": 1.43, "Y–H": 1.94, "X–H": 0.97}, "Bader_charges": {"M": 3.05, "X": -1.46, "Y": -0.68, "H": 0.65}, "Y's_neighbours_Å": "Si 1.43", "gap_at_Γ_eV": {"r²SCAN+rVV10": 4.75, "PBE0-D3(BJ)": 6.58}}, "atoms_about_M_at_the_top_Å": "Si(M) 0.00 0.00 0.00; O -1.16 0.05 -1.18; H(Y) 1.04 0.48 -1.21; N 1.20 -1.17 0.51; N -1.15 -0.21 1.45; O(X) 0.77 1.64 0.55; H(H) 1.16 1.46 -0.43; Si 1.85 -0.85 2.12; Si -2.01 1.26 1.83; Si 2.04 -2.10 -0.71; Si -1.34 1.00 -2.51; Si 2.10 2.12 1.55; N 2.70 0.66 2.19; O -0.97 2.47 2.38; N 0.00 0.98 -3.57; O 3.27 2.55 0.53; O 2.60 -0.09 -3.63; N 1.58 3.60 2.29; O 2.61 3.47 -1.75", "rates": {"25 °C": {"log10_prefactor_per_s": 12.1, "log10_rate_once_there_per_s": -30.6, "log10_rate_at_1_bar_per_s": -39.7, "its_range_over_the_methods": [-41.8, -37.9], "free_energy_of_reaction_eV": 2.59}, "400 °C": {"log10_prefactor_per_s": 12.1, "log10_rate_once_there_per_s": -6.9, "log10_rate_at_1_bar_per_s": -14.0, "its_range_over_the_methods": [-14.9, -13.2], "free_energy_of_reaction_eV": 3.07}, "900 °C": {"log10_prefactor_per_s": 11.9, "log10_rate_once_there_per_s": 1.0, "log10_rate_at_1_bar_per_s": -5.3, "its_range_over_the_methods": [-5.8, -4.8], "free_energy_of_reaction_eV": 3.71}}}}, {"cell": 1, "atoms_M_and_X": [108, 29], "chosen_for": "being typical", "outcome": "The path has one saddle. The products' lowest form is 0.09 eV under the path's own end. M and X stay bonded in the products.", "over_the_free_gas_and_the_bare_film_eV": {"before the top": {"r²SCAN+rVV10": -0.06, "r²SCAN": 0.04, "rev-vdW-DF2": -0.05, "PBE0-D3(BJ)": -0.09}, "top": {"r²SCAN+rVV10": 2.56, "r²SCAN": 2.67, "rev-vdW-DF2": 2.46, "PBE0-D3(BJ)": 2.5}, "products": {"r²SCAN+rVV10": 2.01, "r²SCAN": 2.13, "rev-vdW-DF2": 1.87, "PBE0-D3(BJ)": 1.93}}, "barrier_eV": {"r²SCAN+rVV10": 2.62, "r²SCAN": 2.63, "rev-vdW-DF2": 2.51, "PBE0-D3(BJ)": 2.59}, "r²SCAN+rVV10": {"zero-point_energies_to_add_eV": {"before the top": 0.06, "top": 0.14, "products": 0.27}, "top's_imaginary_wavenumber_with_the_rest_of_the_film_held_per_cm": 877, "bare_film": {"M's_neighbours_Å": "O 1.61, O 1.62, O 1.63, N 1.69", "X's_neighbours_Å": "Si 1.62, Si 1.62", "angles_at_X_from_M_degrees": [124], "distances_Å": {"M–X": 1.62}, "Bader_charges": {"M": 3.23, "X": -1.63}, "gap_at_Γ_eV": {"r²SCAN+rVV10": 4.91, "PBE0-D3(BJ)": 6.73}}, "before the top": {"distances_Å": {"M–X": 1.61, "M–Y": 3.71, "Y–H": 0.74, "X–H": 2.48}, "Bader_charges": {"M": 3.23, "X": -1.63, "Y": 0.03, "H": -0.04}, "Y's_neighbours_Å": "H 0.74", "gap_at_Γ_eV": {"r²SCAN+rVV10": 4.94, "PBE0-D3(BJ)": 6.76}}, "top": {"distances_Å": {"M–X": 1.79, "M–Y": 1.65, "Y–H": 1.23, "X–H": 1.08}, "Bader_charges": {"M": 3.17, "X": -1.54, "Y": -0.62, "H": 0.59}, "gap_at_Γ_eV": {"r²SCAN+rVV10": 4.76, "PBE0-D3(BJ)": 6.55}}, "products": {"distances_Å": {"M–X": 2.02, "M–Y": 1.47, "Y–H": 3.06, "X–H": 0.98}, "Bader_charges": {"M": 3.12, "X": -1.48, "Y": -0.67, "H": 0.66}, "Y's_neighbours_Å": "Si 1.47", "gap_at_Γ_eV": {"r²SCAN+rVV10": 4.91, "PBE0-D3(BJ)": 6.73}}, "atoms_about_M_at_the_top_Å": "Si(M) 0.00 0.00 0.00; O 0.19 1.12 -1.19; H(Y) -1.53 -0.31 -0.55; N 0.48 -1.61 -0.30; O 1.15 0.75 1.02; O(X) -1.05 -0.08 1.46; H(H) -1.75 -0.28 0.66; Si -0.74 1.80 -2.30; Si -1.28 1.19 2.50; O -1.59 2.48 1.59; O -2.05 0.85 -2.52; O -0.08 1.33 3.54; O -2.62 0.74 3.26; O -1.07 -1.22 3.96; Si -2.61 -0.79 3.78", "rates": {"25 °C": {"log10_prefactor_per_s": 10.0, "log10_rate_once_there_per_s": -34.2, "log10_rate_at_1_bar_per_s": -38.0, "its_range_over_the_methods": [-39.9, -36.5], "free_energy_of_reaction_eV": 2.58}, "400 °C": {"log10_prefactor_per_s": 10.1, "log10_rate_once_there_per_s": -9.5, "log10_rate_at_1_bar_per_s": -13.3, "its_range_over_the_methods": [-14.1, -12.6], "free_energy_of_reaction_eV": 3.07}, "900 °C": {"log10_prefactor_per_s": 10.0, "log10_rate_once_there_per_s": -1.3, "log10_rate_at_1_bar_per_s": -4.9, "its_range_over_the_methods": [-5.3, -4.5], "free_energy_of_reaction_eV": 3.72}}}}, {"cell": 2, "atoms_M_and_X": [101, 62], "chosen_for": "a low top and low products", "outcome": "The path has one saddle. The barrier counts from another minimum of the molecule's, which lies 0.21 eV under the path's start.", "over_the_free_gas_and_the_bare_film_eV": {"before the top": {"r²SCAN+rVV10": 0.32, "r²SCAN": 0.42, "rev-vdW-DF2": 0.39, "PBE0-D3(BJ)": 0.26}, "top": {"r²SCAN+rVV10": 1.34, "r²SCAN": 1.45, "rev-vdW-DF2": 1.45, "PBE0-D3(BJ)": 1.28}, "products": {"r²SCAN+rVV10": -0.19, "r²SCAN": -0.08, "rev-vdW-DF2": -0.06, "PBE0-D3(BJ)": -0.34}}, "barrier_eV": {"r²SCAN+rVV10": 1.03, "r²SCAN": 1.02, "rev-vdW-DF2": 1.06, "PBE0-D3(BJ)": 1.01}, "r²SCAN+rVV10": {"zero-point_energies_to_add_eV": {"before the top": 0.13, "top": 0.14, "products": 0.26}, "top's_imaginary_wavenumber_with_the_rest_of_the_film_held_per_cm": 1108, "bare_film": {"M's_neighbours_Å": "O 1.61, O 1.65, N 1.70, N 1.81", "X's_neighbours_Å": "Si 1.65, Si 1.67", "angles_at_X_from_M_degrees": [91], "distances_Å": {"M–X": 1.65}, "Bader_charges": {"M": 3.13, "X": -1.62}, "gap_at_Γ_eV": {"r²SCAN+rVV10": 4.25, "PBE0-D3(BJ)": 6.07}}, "before the top": {"distances_Å": {"M–X": 1.65, "M–Y": 3.28, "Y–H": 0.74, "X–H": 2.92}, "Bader_charges": {"M": 3.12, "X": -1.62, "Y": 0.04, "H": -0.05}, "Y's_neighbours_Å": "H 0.74", "gap_at_Γ_eV": {"r²SCAN+rVV10": 4.36, "PBE0-D3(BJ)": 6.17}}, "top": {"distances_Å": {"M–X": 1.86, "M–Y": 1.66, "Y–H": 0.99, "X–H": 1.29}, "Bader_charges": {"M": 3.11, "X": -1.51, "Y": -0.47, "H": 0.37}, "other_bonds_changed": {"made": {"Si(M)–H(H)": 1}}, "gap_at_Γ_eV": {"r²SCAN+rVV10": 4.26, "PBE0-D3(BJ)": 6.06}}, "products": {"distances_Å": {"M–X": 2.37, "M–Y": 1.46, "Y–H": 3.12, "X–H": 0.97}, "Bader_charges": {"M": 3.01, "X": -1.47, "Y": -0.65, "H": 0.67}, "Y's_neighbours_Å": "Si 1.46", "gap_at_Γ_eV": {"r²SCAN+rVV10": 4.33, "PBE0-D3(BJ)": 6.14}}, "atoms_about_M_at_the_top_Å": "Si(M) 0.00 0.00 0.00; O -1.16 0.17 1.11; H(Y) 0.22 1.48 -0.70; H(H) -0.51 1.07 -1.23; N 1.47 -0.01 0.94; N 0.73 -1.27 -1.01; O(X) -1.29 0.04 -1.34; Si 2.22 -1.10 -0.20; Si -0.61 -1.29 -2.04; Si -1.13 1.11 2.42; O -1.56 -2.52 -1.71; O 2.83 1.98 -0.79; O -2.62 2.29 -0.93; O -0.47 -0.92 -3.60; O 1.08 3.73 -0.41; Si 2.47 3.14 0.24; Si -2.41 2.59 -2.54; N -2.18 1.40 -3.84", "rates": {"25 °C": {"log10_prefactor_per_s": 12.1, "log10_rate_once_there_per_s": -5.3, "log10_rate_at_1_bar_per_s": -17.5, "its_range_over_the_methods": [-19.3, -16.4], "free_energy_of_reaction_eV": 0.37}, "400 °C": {"log10_prefactor_per_s": 11.9, "log10_rate_once_there_per_s": 4.2, "log10_rate_at_1_bar_per_s": -4.2, "its_range_over_the_methods": [-5.0, -3.7], "free_energy_of_reaction_eV": 0.84}, "900 °C": {"log10_prefactor_per_s": 11.8, "log10_rate_once_there_per_s": 7.4, "log10_rate_at_1_bar_per_s": 0.3, "its_range_over_the_methods": [-0.1, 0.6], "free_energy_of_reaction_eV": 1.48}}}}, {"cell": 3, "atoms_M_and_X": [78, 47], "chosen_for": "a low top", "outcome": "The path has one saddle. The barrier counts from another minimum of the molecule's, which lies 0.21 eV under the path's start.", "over_the_free_gas_and_the_bare_film_eV": {"before the top": {"r²SCAN+rVV10": -0.07, "r²SCAN": 0.04, "rev-vdW-DF2": -0.03, "PBE0-D3(BJ)": -0.1}, "top": {"r²SCAN+rVV10": 1.53, "r²SCAN": 1.63, "rev-vdW-DF2": 1.51, "PBE0-D3(BJ)": 1.52}, "products": {"r²SCAN+rVV10": -0.06, "r²SCAN": 0.05, "rev-vdW-DF2": -0.04, "PBE0-D3(BJ)": -0.1}}, "barrier_eV": {"r²SCAN+rVV10": 1.6, "r²SCAN": 1.6, "rev-vdW-DF2": 1.54, "PBE0-D3(BJ)": 1.62}, "r²SCAN+rVV10": {"zero-point_energies_to_add_eV": {"before the top": 0.09, "top": 0.15, "products": 0.25}, "top's_imaginary_wavenumber_with_the_rest_of_the_film_held_per_cm": 706, "bare_film": {"M's_neighbours_Å": "N 1.62, O 1.69, N 1.80, N 1.82", "X's_neighbours_Å": "Si 1.64, Si 1.69", "angles_at_X_from_M_degrees": [94], "distances_Å": {"M–X": 1.69}, "Bader_charges": {"M": 3.09, "X": -1.61}, "gap_at_Γ_eV": {"r²SCAN+rVV10": 3.99, "PBE0-D3(BJ)": 5.8}}, "before the top": {"distances_Å": {"M–X": 1.69, "M–Y": 3.26, "Y–H": 0.75, "X–H": 3.7}, "Bader_charges": {"M": 3.09, "X": -1.61, "Y": 0.02, "H": -0.01}, "Y's_neighbours_Å": "H 0.75", "gap_at_Γ_eV": {"r²SCAN+rVV10": 4.11, "PBE0-D3(BJ)": 5.92}}, "top": {"distances_Å": {"M–X": 2.08, "M–Y": 1.67, "Y–H": 0.88, "X–H": 1.43}, "Bader_charges": {"M": 3.06, "X": -1.51, "Y": -0.41, "H": 0.32}, "other_bonds_changed": {"made": {"Si(M)–H(H)": 1}}, "gap_at_Γ_eV": {"r²SCAN+rVV10": 3.87, "PBE0-D3(BJ)": 5.66}}, "products": {"distances_Å": {"M–X": 2.89, "M–Y": 1.47, "Y–H": 2.04, "X–H": 0.97}, "Bader_charges": {"M": 2.98, "X": -1.46, "Y": -0.68, "H": 0.65}, "Y's_neighbours_Å": "Si 1.47", "gap_at_Γ_eV": {"r²SCAN+rVV10": 4.0, "PBE0-D3(BJ)": 5.78}}, "atoms_about_M_at_the_top_Å": "Si(M) 0.00 0.00 0.00; N 0.44 1.59 -0.04; H(Y) -1.17 0.16 -1.17; H(H) -1.31 -0.68 -0.95; N -0.73 -0.15 1.60; N 1.31 -0.88 -0.89; O(X) -0.97 -1.83 -0.17; Si -1.46 -1.68 1.35; Si 2.05 0.05 -2.08; Si 0.86 2.56 -1.26; O 1.53 -2.80 1.03; O -2.43 2.39 -0.21; O -1.84 1.62 -2.62; O -0.76 -2.75 2.38; Si -1.92 2.91 -1.64; O -3.05 -1.81 1.50; O -2.51 -0.84 -2.88; Si -2.97 0.67 -3.24", "rates": {"25 °C": {"log10_prefactor_per_s": 10.8, "log10_rate_once_there_per_s": -16.2, "log10_rate_at_1_bar_per_s": -20.8, "its_range_over_the_methods": [-22.6, -20.5], "free_energy_of_reaction_eV": 0.49}, "400 °C": {"log10_prefactor_per_s": 11.0, "log10_rate_once_there_per_s": -1.0, "log10_rate_at_1_bar_per_s": -5.6, "its_range_over_the_methods": [-6.3, -5.4], "free_energy_of_reaction_eV": 0.95}, "900 °C": {"log10_prefactor_per_s": 10.9, "log10_rate_once_there_per_s": 4.1, "log10_rate_at_1_bar_per_s": -0.4, "its_range_over_the_methods": [-0.8, -0.3], "free_energy_of_reaction_eV": 1.57}}}}, {"cell": 3, "atoms_M_and_X": [103, 34], "chosen_for": "being typical", "outcome": "The path has 2 saddles. The barrier counts from another minimum of the molecule's, which lies 0.07 eV under the path's start. The products' lowest form is 0.09 eV under the path's own end.", "over_the_free_gas_and_the_bare_film_eV": {"before the top": {"r²SCAN+rVV10": -0.14, "r²SCAN": -0.05, "rev-vdW-DF2": -0.16, "PBE0-D3(BJ)": -0.17}, "top": {"r²SCAN+rVV10": 2.74, "r²SCAN": 2.83, "rev-vdW-DF2": 2.7, "PBE0-D3(BJ)": 2.63}, "products": {"r²SCAN+rVV10": 2.1, "r²SCAN": 2.22, "rev-vdW-DF2": 1.99, "PBE0-D3(BJ)": 2.03}}, "barrier_eV": {"r²SCAN+rVV10": 2.88, "r²SCAN": 2.88, "rev-vdW-DF2": 2.86, "PBE0-D3(BJ)": 2.8}, "r²SCAN+rVV10": {"zero-point_energies_to_add_eV": {"before the top": 0.03, "top": 0.16, "products": 0.28}, "top's_imaginary_wavenumber_with_the_rest_of_the_film_held_per_cm": 977, "each_step's_start,_saddle_and_end_over_the_path's_start,_at_the_search's_settings,_eV": [[0.0, 2.8, 2.52], [2.52, 2.77, 2.29]], "bare_film": {"M's_neighbours_Å": "O 1.63, O 1.66, N 1.69, N 1.73", "X's_neighbours_Å": "Si 1.60, Si 1.63", "angles_at_X_from_M_degrees": [152], "distances_Å": {"M–X": 1.63}, "Bader_charges": {"M": 3.18, "X": -1.65}, "gap_at_Γ_eV": {"r²SCAN+rVV10": 3.99, "PBE0-D3(BJ)": 5.8}}, "before the top": {"distances_Å": {"M–X": 1.63, "M–Y": 3.76, "Y–H": 0.75, "X–H": 5.4}, "Bader_charges": {"M": 3.18, "X": -1.65, "Y": -0.01, "H": 0.01}, "Y's_neighbours_Å": "H 0.75", "gap_at_Γ_eV": {"r²SCAN+rVV10": 4.03, "PBE0-D3(BJ)": 5.84}}, "top": {"distances_Å": {"M–X": 1.85, "M–Y": 1.62, "Y–H": 1.17, "X–H": 1.12}, "Bader_charges": {"M": 3.13, "X": -1.54, "Y": -0.6, "H": 0.56}, "gap_at_Γ_eV": {"r²SCAN+rVV10": 3.97, "PBE0-D3(BJ)": 5.79}}, "products": {"distances_Å": {"M–X": 3.07, "M–Y": 1.44, "Y–H": 2.27, "X–H": 0.97}, "Bader_charges": {"M": 3.04, "X": -1.46, "Y": -0.68, "H": 0.65}, "Y's_neighbours_Å": "Si 1.44", "gap_at_Γ_eV": {"r²SCAN+rVV10": 3.93, "PBE0-D3(BJ)": 5.74}}, "atoms_about_M_at_the_top_Å": "Si(M) 0.00 0.00 0.00; H(Y) 0.60 1.36 -0.62; O 0.85 0.57 1.34; N -0.40 -1.51 0.75; N -1.43 0.28 -1.01; H(H) 1.31 0.59 -1.15; O(X) 1.39 -0.53 -1.11; Si -1.13 1.70 -1.93; Si 2.31 0.04 1.76; O 0.26 1.71 -2.77; O -1.24 2.94 -0.88; Si 1.80 -1.38 -2.48; O 0.76 -2.60 -2.63; O 1.56 -0.36 -3.72; O 3.44 2.61 -0.87; O 3.35 -1.87 -2.24", "rates": {"25 °C": {"log10_prefactor_per_s": 8.3, "log10_rate_once_there_per_s": -40.4, "log10_rate_at_1_bar_per_s": -41.4, "its_range_over_the_methods": [-43.0, -39.7], "free_energy_of_reaction_eV": 2.68}, "400 °C": {"log10_prefactor_per_s": 8.6, "log10_rate_once_there_per_s": -13.0, "log10_rate_at_1_bar_per_s": -14.8, "its_range_over_the_methods": [-15.5, -14.0], "free_energy_of_reaction_eV": 3.16}, "900 °C": {"log10_prefactor_per_s": 8.5, "log10_rate_once_there_per_s": -3.9, "log10_rate_at_1_bar_per_s": -5.8, "its_range_over_the_methods": [-6.2, -5.3], "free_energy_of_reaction_eV": 3.8}}}}], "run_times": ["r²SCAN+rVV10 relaxation of the film alone, in VASP, 3 runs (110 atoms): 214 to 222 s each on 16 vCPUs (AMD EPYC).", "a search for the reaction's paths with the learned potential PET-MAD and D3(BJ), 3 runs (112 atoms): 3,421 to 3,997 s each on 8 vCPUs (AMD EPYC).", "r²SCAN+rVV10 search for the saddle and its two sides, in VASP, with the learned potential PET-MAD choosing the steps, 5 runs (112 atoms): 1,741 to 3,911 s each on 16 vCPUs (AMD EPYC, Intel Xeon).", "r²SCAN+rVV10 relaxation of the products, in VASP, with the learned potential PET-MAD choosing the steps, 5 runs (112 atoms): 175 to 394 s each on 16 vCPUs (AMD EPYC, Intel Xeon).", "r²SCAN+rVV10 relaxation of the film once the gas is taken out, in VASP, with the learned potential PET-MAD choosing the steps, 5 runs (110 atoms): 216 to 281 s each on 16 vCPUs (AMD EPYC, Intel Xeon).", "a search for the molecule's other poses with the learned potential PET-MAD and D3(BJ), 5 runs (112 atoms): 31 to 63 s each on 4 vCPUs (AMD EPYC).", "r²SCAN+rVV10 relaxation of the intact molecule, in VASP, with the learned potential PET-MAD choosing the steps (112 atoms): 208 s on 16 vCPUs (AMD EPYC).", "single points in r²SCAN+rVV10, then rev-vdW-DF2, then r²SCAN, then PBE0-D3(BJ), in VASP, 19 runs (2 to 112 atoms): 162 to 2,135 s each on 16 vCPUs (AMD EPYC, Intel Xeon).", "r²SCAN+rVV10 vibrations of the reacting atoms, by finite differences, in VASP, 20 runs (110 to 112 atoms): 557 to 2,053 s each on 16 vCPUs (AMD EPYC, Intel Xeon).", "r²SCAN+rVV10 single points with no spin, opposed spins and as a triplet, in VASP, 10 runs (112 atoms): 438 to 1,921 s each on 16 vCPUs (AMD EPYC, Intel Xeon).", "r²SCAN+rVV10 relaxation and vibrations of the free gas, in VASP (2 atoms): 198 s on 16 vCPUs (AMD EPYC)."]}